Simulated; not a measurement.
{"formula": "Tl2HfCl6", "space_group": "Fm-3m", "property": "Bader charges", "method": {"name": "r²SCAN+rVV10, with Bader's analysis of the density", "program": "our DFT code", "known_error": "In our tests on over 100 crystals, our DFT code's and VASP's mean charges of an element differed by 0.01 e in the median, and by about 0.3 e at most, in perchlorates, where our DFT code's match a calculation with all the electrons."}, "notes": ["A Bader charge is not an oxidation state: in a salt it's usually smaller, and in an alloy it also counts how the atoms share the space.", "Our own script averages the atoms' charges, and gives any maximum of the density on a bond between two like atoms of a non-metal or metalloid to those atoms.", "The values leave out spin–orbit coupling.", "The remaining notes are on the crystal's structure and ground state.", "The gap of a halide in r²SCAN+rVV10 is typically 25 to 35% too narrow, by our tests."], "structure": {"cell": {"a": 9.894}, "sites": [["Tl", "8c", 0.25, 0.25, 0.25], ["Hf", "4a", 0, 0, 0], ["Cl", "24e", 0.247, 0, 0]], "relaxed_in": "r²SCAN+rVV10", "starting_structure": "a calculated one, made by putting other elements into a structure from the Materials Project or the Crystallography Open Database and relaxing it with the learned potential PET-OMat"}, "values": {"mean_charges_e": {"Tl": 0.81, "Hf": 2.49, "Cl": -0.68}, "mean_basin_volumes_Å3": {"Tl": 30.4, "Hf": 11.2, "Cl": 28.4}}, "ground_state": {"method": "r²SCAN+rVV10", "program": "our DFT code", "energy_above_hull_meV_per_atom": 0, "magnetic_order": "none"}, "run_times": {"this_property": ["Our DFT code, r²SCAN+rVV10 single point with Bader charges (9 atoms, 6×6×6 k-mesh): 24 s on 4 vCPUs (Intel Xeon)."]}}